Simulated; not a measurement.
{"formula": "BaAg2SnSe2S2", "space_group": "C2", "property": "Seebeck coefficient against doping and temperature", "of": {"carriers": "electrons"}, "method": {"name": "Boltzmann equation at a constant relaxation time, on HSE06's bands with spin–orbit coupling, as our own script fitted them to its levels and r²SCAN's", "program": "The DFT code and BoltzTraP2 26.3.1", "known_error": "In our tests on 16 doped crystals with gaps under 1 eV in r²SCAN, it missed 66 measured coefficients by 20 μV/K in the median, and nine in ten by under 70."}, "notes": ["BoltzTraP2 interpolated the bands from 205 k-points that symmetry leaves distinct, and misses further points near the edges by about 1 meV.", "Each mass is that of one parabolic band with as many electrons and the same conductivity or Seebeck coefficient.", "The values without an axis are for grains of all orientations side by side. In so low a symmetry the axes are the conductivity's principal ones, which are found anew at each doping and temperature.", "While one sign of carrier conducts, the coefficient depends on how the relaxation time changes with energy, and not on its length. The second set of values has scattering in proportion to the density of states, which in doped crystals missed measurements by more, nearly always falling short, and sometimes had the wrong sign.", "Doping only moves the Fermi level in the static crystal's bands, which is crude at 10²¹ per cm³. Phonon drag and polarons are left out, and whether the crystal can be so doped or so heated isn't calculated.", "The remaining notes are on the crystal's structure and ground state.", "r²SCAN+rVV10 puts Cu's and Ag's filled d levels too high, so such a compound's gap is typically 0.6 to 1.1 eV too narrow, and can close."], "caution": "Some of these results are doubtful; see the notes after them.", "values": {"net_doping_per_cm3": [1e+18, 1e+19, 1e+20, 1e+21], "seebeck_coefficient_microvolt_per_K": {"300 K": [-335, -154, -43, null], "600 K": [-427, -235, -84, null], "900 K": [-487, -294, -130, -67]}, "seebeck_coefficient_with_scattering_by_density_of_states_microvolt_per_K": {"300 K": [-283, -111, -17, null], "600 K": [-371, -182, -34, null], "900 K": [-423, -229, -60, 69]}, "seebeck_coefficient_by_axis_microvolt_per_K": {"best conducting": {"300 K": [-336, -155, -44, null], "600 K": [-430, -238, -87, null], "900 K": [-490, -296, -132, -65]}, "second": {"300 K": [-333, -151, -38, null], "600 K": [-422, -230, -75, null], "900 K": [-478, -284, -117, -78]}, "third": {"300 K": [-334, -153, -44, null], "600 K": [-428, -237, -90, null], "900 K": [-493, -300, -141, -58]}}, "conductivity_over_relaxation_time_1e18_per_ohm_m_s": {"300 K": [0.097, 0.95, 7.9, null], "600 K": [0.09, 0.89, 7.5, null], "900 K": [0.079, 0.78, 6.4, 24]}, "conductivity_over_relaxation_time_by_axis_1e18_per_ohm_m_s": {"best conducting": {"300 K": [0.14, 1.4, 12, null], "600 K": [0.13, 1.3, 11, null], "900 K": [0.12, 1.1, 9.5, 36]}, "second": {"300 K": [0.09, 0.87, 6.8, null], "600 K": [0.081, 0.79, 6.2, null], "900 K": [0.069, 0.67, 5.2, 20]}, "third": {"300 K": [0.064, 0.62, 5.2, null], "600 K": [0.059, 0.58, 5.0, null], "900 K": [0.053, 0.52, 4.4, 16]}}, "undoped_seebeck_coefficient_microvolt_per_K": {"600 K": -172, "900 K": -89}, "undoped_seebeck_coefficient_with_scattering_by_density_of_states_microvolt_per_K": {"600 K": -442, "900 K": -274}, "undoped_seebeck_coefficient_by_axis_microvolt_per_K": {"best conducting": {"600 K": -256, "900 K": -156}, "second": {"600 K": -10, "900 K": 44}, "third": {"600 K": -268, "900 K": -170}}, "undoped_conductivity_over_relaxation_time_1e18_per_ohm_m_s": {"600 K": 4.2e-05, "900 K": 0.0029}, "undoped_conductivity_over_relaxation_time_by_axis_1e18_per_ohm_m_s": {"best conducting": {"600 K": 5.6e-05, "900 K": 0.0039}, "second": {"600 K": 4.4e-05, "900 K": 0.0031}, "third": {"600 K": 2.5e-05, "900 K": 0.0018}}, "undoped_carriers_of_each_sign_per_cm3": {"600 K": 270000000000000.0, "900 K": 2.1e+16}, "fermi_level_above_the_conduction_band_bottom_eV": {"300 K": [-0.03, 0.05, 0.24, null], "600 K": [-0.13, 0.0, 0.22, null], "900 K": [-0.25, -0.06, 0.18, 0.5]}, "conductivity_mass_in_electron_masses": {"300 K": [0.29, 0.3, 0.35, null], "600 K": [0.31, 0.32, 0.38, null], "900 K": [0.36, 0.36, 0.44, 1.2]}, "seebeck_mass_in_electron_masses": {"300 K": [0.29, 0.29, 0.31, null], "600 K": [0.3, 0.3, 0.32, null], "900 K": [0.32, 0.32, 0.36, 0.76]}, "highest_power_factor_over_relaxation_time_1e10_W_per_m_K2_s": {"300 K": 2.3, "600 K": 7.3, "900 K": 11}, "doping_at_that_power_factor_per_cm3": {"300 K": 1e+19, "600 K": 7e+20, "900 K": 7e+20}, "seebeck_coefficient_at_that_power_factor_microvolt_per_K": {"300 K": -133, "600 K": -55, "900 K": -73}, "with_a_coefficient_of_at_least_100_microvolt_per_K": {"highest_power_factor_over_relaxation_time_1e10_W_per_m_K2_s": {"600 K": 6.1, "900 K": 11}, "doping_at_that_power_factor_per_cm3": {"600 K": 4e+19, "900 K": 9e+19}, "seebeck_coefficient_at_that_power_factor_microvolt_per_K": {"600 K": -140, "900 K": -136}}, "gap_of_these_bands_eV": 1.14}, "structure": {"cell": {"a": 9.968, "b": 8.215, "c": 7.001, "beta": 132.87}, "sites": [["Ag", "2a", 0, 0, 0], ["Ag", "2a", 0, 0.3648, 0], ["Ba", "2b", 0, 0.6959, 0.5], ["Sn", "2b", 0, 0.2025, 0.5], ["Se", "4c", 0.2031, 0.0254, 0.9035], ["S", "4c", 0.1897, 0.369, 0.4825]], "relaxed_in": "r²SCAN+rVV10", "starting_structure": "a calculated one from the Open Quantum Materials Database"}, "ground_state": {"method": "r²SCAN+rVV10", "program": "dft", "energy_above_hull_meV_per_atom": 6, "magnetic_order": "none"}, "notes_on_the_results": {"notes": ["The bands are r²SCAN's, corrected by a fit to HSE06's own levels at 47 k-points. Near the edges the fit misses a point that is left out of it by about 1 meV, on average.", "The bands have a gap of 1.14 eV, against a gap of 0.62 eV in r²SCAN with spin–orbit coupling.", "Within 0.3 eV of their bottom, the conduction bands have minima at Γ (one valley).", "The undoped values hang on the gap, and the coefficient above all on the assumption that electrons and holes have the same relaxation time. At 600 and 900 K they hold only for a perfect crystal, since a real one's defects can outnumber so few carriers. At 600 K the coefficient can be tens of μV/K off, since the sums count no state over 18 kT from the Fermi level. At 300 K the gap is too wide for the sums to give them.", "A null Seebeck coefficient at one doping is where the Fermi level would lie over 0.5 eV beyond the gap, which wasn't calculated.", "The highest power factor is sought among the dopings of 10¹⁷ to 10²¹ per cm³ that give the coefficient the carriers' own sign, and leave the Fermi level within 0.5 eV of the gap. At 600 K it is still rising at one of those limits. At 600 and 900 K its coefficient is under 100 μV/K in size, so the carriers' own conduction of heat would leave a poor thermoelectric."]}, "run_times": {"this_property": ["r²SCAN single point, 2 runs (8 atoms): 19 s (60 k-points) and 40 s (192 k-points) on 4 vCPUs (AMD EPYC).", "r²SCAN single point with band energies (8 atoms, 5×5×5 k-mesh, bands at 185 k-points): 26 s on 16 vCPUs (AMD EPYC).", "r²SCAN single point with band energies (8 atoms, 5×5×5 k-mesh, bands at 10 k-points): 33 s on 4 vCPUs (AMD EPYC).", "r²SCAN+SOC single point with band energies, 5 runs (8 atoms, 100 k-points): from 29 s (bands at 5 k-points) to 74 s (bands at 81 k-points) on 16 vCPUs (Intel Xeon), summing to 4.1 min.", "Gaussian-process model of a hybrid's correction to the bands, 3 runs: 1 s each on 4 vCPUs (AMD EPYC), summing to 3 s.", "HSE06+SOC single point with band energies, 2 runs (8 atoms, 16 k-points, light settings): 2.6 min (bands at 17 k-points) and 6.3 min (bands at 22 k-points) on 16 vCPUs (Intel Xeon).", "BoltzTraP2, band interpolation and Boltzmann transport (8 atoms, 4 bands, 205 irreducible k-points): 13 s on 4 vCPUs (AMD EPYC).", "BoltzTraP2, band interpolation and search for valleys (8 atoms, 4 bands, 205 irreducible k-points): 12 s on 4 vCPUs (AMD EPYC).", "Together these used 3.7 vCPU-hours."]}}